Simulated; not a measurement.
{"formula": "TiAu2Zn3", "space_group": "C2/m", "property": "Mössbauer parameters", "of": {"nucleus": "197Au"}, "method": {"name": "r²SCAN", "program": "dft", "known_error": "Those of linear gold(I) were 11 to 38% too small, and those of square-planar gold(III) up to 1.9 mm/s off, most of all where the measured one is near zero. These runs use the DFT code's usual PAW data, as the ground state did."}, "notes": ["The hyperfine field rests on the calculated magnetic order, leaves out its orbital and dipolar parts, which can be as large, and isn't given as a value. It has hardly been tested at this nucleus, and may be several times off.", "Spin–orbit coupling is left out, which can move the gradients at and beside Au. In our tests it moved some heavy elements' by next to nothing, and Bi's in Bi₂Se₃ by over half.", "The gradients are those of the magnetic state, whose order, uneven filling of the orbitals or slight distortion can give a site a gradient or an asymmetry that the structure's symmetry forbids.", "Where the asymmetry is near 1, the signs and Vzz's axis say little.", "The line was fitted to shifts from −1.47 to +2.45 mm/s, so one outside that range may be further off.", "The remaining notes are on the crystal's structure and ground state.", "r²SCAN can give a metal moments that are too large, or that the real one lacks, and can choose the wrong order."], "values": {"sites": {"Au1": {"isomer_shift_mm_per_s": null, "quadrupole_splitting_mm_per_s": 1.12, "Vzz_1e21_V_per_m2": 10.5, "asymmetry": 0.17, "Vzz_axis": "at 72° to its shortest bond (to Zn)", "contact_hyperfine_field_T": null}, "Au2": {"isomer_shift_mm_per_s": null, "quadrupole_splitting_mm_per_s": 0.6, "Vzz_1e21_V_per_m2": 4.94, "asymmetry": 0.98, "contact_hyperfine_field_T": null}}}, "structure": {"cell": {"a": 13.247, "b": 4.256, "c": 8.371, "beta": 125.08}, "sites": [["Ti", "4i", 0.1096, 0, 0.0205], ["Au", "4i", 0.2083, 0, 0.7617], ["Au", "4i", 0.4317, 0, 0.7948], ["Zn", "4i", 0.0388, 0, 0.3789], ["Zn", "4i", 0.2768, 0, 0.4197], ["Zn", "4i", 0.3627, 0, 0.1657]], "relaxed_in": "r²SCAN", "starting_structure": "a calculated one from the Alexandria database"}, "ground_state": {"method": "r²SCAN", "program": "dft", "energy_above_hull_meV_per_atom": 37, "magnetic_order": "antiferromagnetic"}, "notes_on_the_results": {"notes": ["The parameters are for atoms at rest. Velocities are for the γ ray of 77.3 keV. The splitting has the sign of eQVzz, for the ground level's tabulated quadrupole moment Q of +547 mb (Stone, IAEA, INDC(NDS)-0833, 2021). A site's number counts its element's sites in the structure's order.", "At Au1 the isomer shift comes out as +3.48 mm/s.", "At Au1 the calculation gives a contact hyperfine field of size 5.7 T.", "At Au2 the isomer shift comes out as +3.50 mm/s.", "At Au2 the asymmetry is so near 1 that the quadrupole splitting and Vzz have no sign.", "At Au2 the calculation gives a contact hyperfine field of size 26.8 T.", "By Löwdin's projections in the DFT code, Au1's d orbitals hold 9.71 electrons, and dxy + dx²−y² − (dxz + dyz)/2 − dz² is 0.00, with z along the axis of Vzz; Au2's d orbitals hold 9.66 electrons, and dxy + dx²−y² − (dxz + dyz)/2 − dz² is +0.01, with z along the axis of Vzz. These counts move charge from anions to cations, so they compare only between sites with like neighbours, and to about 0.03 electron. A positive imbalance makes Vzz more positive, but uneven p orbitals, which aren't counted, often outweigh it.", "The isomer shift is against a source in Pt, from the density at the nucleus by a straight line that is fitted to the measured shifts of 12 sites. It misses those by nearly a fifth of their range, so the shift isn't given as a value."]}, "run_times": {"this_property": ["r²SCAN single point with electric field gradients (24 atoms, 480 k-points, spin-polarised): 4.9 min on 16 vCPUs (Intel Xeon).", "r²SCAN single point with electric field gradients on a coarser k-mesh as a check (24 atoms, 240 k-points, spin-polarised): 60 s on 16 vCPUs (Intel Xeon).", "r²SCAN single point (24 atoms, 240 k-points, spin-polarised): 76 s on 16 vCPUs (AMD EPYC).", "Together these used 1.9 vCPU-hours."]}}